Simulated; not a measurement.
{"property": "XPS core-level shifts at a defect", "host": "wurtzite GaN", "formula": "GaN", "space_group": "P6_3mc", "defect": "an interstitial Ni", "symbol": "Ni_i(0)", "charge": 0, "series": ["Core-level shifts of the host's atoms around an interstitial guest in wurtzite GaN"], "method": "Every value is calculated by DFT, and not measured, in the plane-wave PAW program VASP 6.6.1. The cell has 156 sites, on a lattice from r²SCAN in our DFT code, with one mean-value k-point, a cutoff of 410 eV, a finer grid for the density than usual and the PAW files Ga_d_GW, N and Ni. The start is the lowest state of this charge in an earlier search of many sites, shapes and spins, in r²SCAN and HSE06. Its relaxation is in the meta-GGA r²SCAN, as a closed shell. That state's bonds, charges and core levels are used to choose at most three atoms, within 5.5 Å of the defect. On that structure, r²SCAN, the screened hybrid HSE06 and the GGA PBEsol give each one's binding energy as the difference of two total energies (ΔSCF), without and with a whole core hole. Its electron leaves the cell, the valence electrons relax, and the atoms and the other core electrons are held. The hole has no spin, and there is no spin–orbit coupling. Such an energy holds a constant of the PAW file, so only its shift is given, from a reference in the same supercell. Our own code aligns each cell with the perfect one by its far atoms' core levels, and takes out the potential of a charged defect's images, as Kumagai and Oba's point charges (Phys. Rev. B 89, 195205) in the crystal's calculated static permittivity. Bader charges are from critic2, with the smooth valence density summed in the whole density's basins, so they can differ from all-electron ones. The warm-ups start from neutral atoms' density, which in a charged cell draws a harmless warning from VASP's mixer (BRMIX).", "definitions": "A positive shift is to a higher binding energy. It's that between two peaks of one sample, with one Fermi level, in the limit of few defects. A defect that moves the Fermi level also moves all the peaks together, which isn't counted. A charged defect's own potential is counted, with no screening by free carriers or by a nearby defect of the other sign. The initial-state part is from the Kohn–Sham core level in the ground state, and the screening part is the rest, which is negative where the electrons screen the hole better than at the reference. The final state is the one that an SCF with a closed shell reached, and there are no satellites, widths or intensities. Few atoms lie beside a dilute defect, so a shift doesn't show that its peak could be seen. A small v is a vacancy.", "lab_check": "This method missed its lab check, whose mark was a mean miss of 25%. On 36 shifts of a host's atom with one or two known bonds changed, r²SCAN's mean miss was 0.63 eV, or 56% of the measured shifts' mean size (59% in HSE06 and 52% in PBEsol). Of the 34 that were measured at 0.3 eV or more, it gave 33 the right sign and 1 almost no shift, but it gave the smaller shift of Si–H in silicon the wrong sign. All are lines of O, C, Si, Ge or As, so no metal's line was checked, and none was measured at a lone defect in a bulk crystal. They are of the same bond at a surface, at an interface or in a film, where its strain, screening and charge differ. Our shift was too large in 13 of the 14 where our defect was charged (mostly O–H), and too small in 15 of the 22 where it was neutral. On 6 shifts between two forms of a guest, mostly in heavily doped or implanted samples, r²SCAN's mean miss was 2.55 eV (89%), with every sign right. Most of that miss is from two shifts in SiO₂ between forms of opposite charge, which it made about 2.5 times too large.", "known_error": "In our tests in r²SCAN, a cell about twice as large moved 35 shifts at 16 charged defects by a mean 0.02 eV (1.5% of their mean size) and at most 0.08, and 12 shifts at 6 neutral ones by a mean 0.04 eV (6%) and at most 0.15, at a deep defect in silicon. A cutoff of 600 eV with harder PAW files for the light elements moved 20 shifts by a mean 0.01 eV (0.7%). Like atoms' core levels in the perfect cells differ by up to 0.04 eV, and mostly by under 0.01, so a shift of under 0.1 eV means little. Searching 47 defects again, with three times the random moves, found a state that was over 0.1 eV lower at 5 of their 154 stable charges (3%), all in oxides.", "notes": ["Ni's own line isn't given, as this defect is the reference for Ni's other forms in this crystal."], "lines": [{"line": "Ga 2p", "atom": "Ga4", "which": "the Ga whose bonds the defect changes most, or one of several such, which is on or near a site of its own, 2.1 Å from the nearest part of the defect", "neighbours_in_r²SCAN": "3 N at 1.87 to 2.27 Å and 1 Ni at 2.08 Å", "Bader_charge_in_r²SCAN_e": 1.35, "against": "the line of Ga in the perfect crystal", "shift_eV": {"r²SCAN": 0.05, "HSE06": 0.07, "PBEsol": 0.07}, "agreement_between_methods": "The three methods agree that it's within 0.1 eV of zero. They span 0.02 eV.", "parts_in_r²SCAN_eV": {"initial_state": 0.38, "screening": -0.33}, "alignment_and_images_included_in_r²SCAN_eV": 0.08, "reference_sites_in_r²SCAN": [{"neighbours": "4 N at 1.95 Å", "Bader_charge_e": 1.61}]}, {"line": "N 1s", "atom": "N2", "which": "the N whose bonds the defect changes most, or one of several such, which is on or near a site of its own, 1.9 Å from the nearest part of the defect", "neighbours_in_r²SCAN": "1 Ni at 1.87 Å and 3 Ga at 1.88 to 1.96 Å", "Bader_charge_in_r²SCAN_e": -1.53, "against": "the line of N in the perfect crystal", "shift_eV": {"r²SCAN": -0.47, "HSE06": -0.5, "PBEsol": -0.41}, "agreement_between_methods": "The three methods agree on the sign. They span 0.09 eV, or 20% of their mean size.", "parts_in_r²SCAN_eV": {"initial_state": -0.25, "screening": -0.22}, "alignment_and_images_included_in_r²SCAN_eV": 0.08, "reference_sites_in_r²SCAN": [{"neighbours": "4 Ga at 1.95 Å", "Bader_charge_e": -1.61}]}, {"line": "N 1s", "atom": "N16", "which": "of the N at and around the defect, the one with the largest positive initial-state shift, which is on or near a site of its own, 3.5 Å from the nearest part of the defect", "neighbours_in_r²SCAN": "4 Ga at 1.87 to 1.96 Å", "Bader_charge_in_r²SCAN_e": -1.6, "against": "the line of N in the perfect crystal", "shift_eV": {"r²SCAN": 0.17, "HSE06": 0.18, "PBEsol": 0.16}, "agreement_between_methods": "The three methods agree on the sign. They span 0.02 eV, or 12% of their mean size.", "parts_in_r²SCAN_eV": {"initial_state": 0.2, "screening": -0.03}, "alignment_and_images_included_in_r²SCAN_eV": 0.08, "reference_sites_in_r²SCAN": [{"neighbours": "4 Ga at 1.95 Å", "Bader_charge_e": -1.61}]}], "structure_in_r²SCAN": {"shape": "One Ni lies between the sites, with 3 N at 1.87 to 2.25 Å and 5 Ga at 2.08 to 2.49 Å. Of the host's other atoms, these have drawn apart: Ga–N from 1.95 to 2.54 Å.", "largest_force_eV_per_Å": 0.02, "triplet_above_the_closed_shell_at_this_structure_and_k_point_eV": 1.96, "nearest_and_most_shifted_atoms": {"columns": "atom, x, y and z (Å from the defect's middle), Bader charge (e), and initial-state shift (eV; Ga 2p and N 1s) from its own site in the perfect crystal, or for one of the defect's own atoms from its reference", "rows": ["Ni1 0.000 0.000 0.000 +0.09 –", "N2 -0.529 1.793 0.140 -1.53 -0.25", "N3 1.369 -1.306 0.190 -1.56 +0.09", "Ga4 1.623 0.786 1.039 +1.35 +0.38", "N5 -1.928 -1.149 0.208 -1.60 +0.11", "Ga6 -1.999 0.750 0.915 +1.57 -0.03", "Ga7 -0.303 -2.124 0.914 +1.57 +0.08", "Ga8 -0.300 1.665 -1.789 +1.59 -0.12", "Ga9 1.334 -1.134 -1.774 +1.59 -0.03", "Ga10 -1.870 -1.119 -1.752 +1.60 -0.02", "N11 1.339 0.736 -2.403 -1.59 -0.03", "N12 -1.891 0.716 -2.413 -1.61 -0.11", "N13 -0.277 -2.049 -2.398 -1.61 -0.06", "N14 1.389 0.738 2.920 -1.60 +0.20", "N15 -1.878 0.722 2.846 -1.61 +0.07", "N16 3.048 1.695 0.225 -1.60 +0.20", "Ga17 -0.282 3.513 0.864 +1.63 -0.15", "Ga18 -0.268 1.641 3.447 +1.62 +0.11"]}, "primitive_cell_Å": ["3.1839 0.0000 0.0000", "-1.5920 2.7574 0.0000", "0.0000 0.0000 5.1846"], "supercell_matrix": [[3, -1, 1], [-2, -3, 2], [1, -2, -2]], "nearest_image_Å": 12.6}, "run_times": ["r²SCAN relaxation in VASP, with core levels and a triplet's single point (157 atoms): 1,541 s on 16 vCPUs (AMD EPYC).", "r²SCAN relaxation of the perfect cell in VASP, with core levels (156 atoms): 701 s on 16 vCPUs (AMD EPYC).", "r²SCAN single point in VASP, and its Bader charges in critic2, 2 runs (156 to 157 atoms): 605 to 698 s each on 16 vCPUs (AMD EPYC).", "r²SCAN single points without a core hole and with each, in VASP, from a semilocal warm-up, 3 runs (156 to 157 atoms): 970 to 1,584 s each on 16 vCPUs (AMD EPYC).", "HSE06 single point without a core hole, in VASP, from a semilocal warm-up, 2 runs (156 to 157 atoms): 2,327 to 3,015 s each on 16 vCPUs (AMD EPYC).", "HSE06 single point with a core hole, in VASP, from a semilocal warm-up, 5 runs (156 to 157 atoms): 1,786 to 3,375 s each on 16 vCPUs (AMD EPYC, Intel Xeon).", "PBEsol single points without a core hole and with each, in VASP, from a semilocal warm-up, 3 runs (156 to 157 atoms): 486 to 1,238 s each on 16 vCPUs (AMD EPYC, Intel Xeon).", "PBEsol single point without a core hole, in VASP, from a semilocal warm-up (156 atoms): 181 s on 16 vCPUs (Intel Xeon)."]}